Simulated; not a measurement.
{"formula": "Na2AgMnBr6", "space_group": "P1", "property": "relaxed structure and formation energy", "method": {"name": "r²SCAN+U+rVV10 (U = 1.7 eV on Mn)", "program": "dft", "known_error": "On oxides and halides with a U in our tests, it missed measured formation enthalpies by 0.03 eV per atom and volumes by 2% on average. Its competing phases and elements may have used any of our builds. Put on one zero, their energies agreed within 0.13 meV per atom in nine of ten, but about one magnetic run in fifty ended in another state."}, "notes": ["A learned potential took the relaxation's first steps, and DFT finished it. No distortion of lower symmetry was looked for, except any that an order of spins or orbitals brings, so the crystal may be unstable against one.", "The hull is built from a list of measured and predicted phases of these elements, in the same method. Most of those were relaxed by a learned potential and then loosely by DFT, which in a few left the potential's cell as it was.", "The energies of the metals with a U, and of O₂, F₂ and Cl₂, each have a shift that is fitted to measured formation enthalpies.", "The states at the Fermi level are averaged over about 0.1 eV.", "A label such as Na1 counts that element's sites, in the structure's order.", "The formation energy is relative to bcc Na, fcc Ag, Mn's fitted energy and solid Br₂.", "Our list of phases has no other structure of this formula, so none was compared.", "r²SCAN+U+rVV10 can choose the wrong magnetic order, or give one to a crystal that really has none."], "caution": "Some of these results are doubtful; see the notes after them.", "structure": {"cell": {"a": 7.046, "b": 7.146, "c": 7.374, "alpha": 61.98, "beta": 61.58, "gamma": 59.54}, "sites": [["Na", "1a", 0, 0, 0], ["Na", "1a", 0.4948, 0.4914, 0.5132], ["Ag", "1a", 0.1998, 0.1949, 0.4103], ["Mn", "1a", 0.6974, 0.6923, 0.9152], ["Br", "1a", 0.0523, 0.8129, 0.6846], ["Br", "1a", 0.3383, 0.5741, 0.1611], ["Br", "1a", 0.4457, 0.0558, 0.6757], ["Br", "1a", 0.5721, 0.9248, 0.1738], ["Br", "1a", 0.8237, 0.4405, 0.6768], ["Br", "1a", 0.9341, 0.3262, 0.1711]], "relaxed_in": "r²SCAN+U+rVV10 (U = 1.7 eV on Mn)", "before_relaxation": {"source": "a calculated one from the Alexandria database", "space_group": "P1", "cell": {"a": 7.057, "b": 7.281, "c": 7.403, "alpha": 63.86, "beta": 63.6, "gamma": 62}, "sites": [["Na", "1a", 0, 0, 0], ["Na", "1a", 0.4738, 0.4809, 0.5292], ["Ag", "1a", 0.2023, 0.1837, 0.4058], ["Mn", "1a", 0.6885, 0.676, 0.9299], ["Br", "1a", 0.0217, 0.7933, 0.7086], ["Br", "1a", 0.342, 0.574, 0.1507], ["Br", "1a", 0.4252, 0.054, 0.6747], ["Br", "1a", 0.5812, 0.8921, 0.1672], ["Br", "1a", 0.7988, 0.4511, 0.7031], ["Br", "1a", 0.9153, 0.3078, 0.2026]]}}, "values": {"formation_energy_eV_per_atom": -1.152, "energy_above_hull_meV_per_atom": 39, "band_gap_eV": 0.0, "states_at_fermi_level_per_eV_per_atom": 0.17, "unenhanced_sommerfeld_coefficient_mJ_per_K2_per_mol_of_atoms": 0.4, "density_g_per_cm3": 4.26, "volume_Å3_per_atom": 26.84, "magnetic_order": "ferromagnetic", "kind_of_order_is_decided_in_this_method": true, "net_moment_μB_per_formula_unit": 4.0, "dimensions_of_bonding": 3, "is_polar": true, "nearest_neighbours_Å": {"Mn–Br": 2.58, "Ag–Br": 2.7, "Na–Br": 2.88}, "neighbours": {"Na1 and Na2": "6 Br at 2.88 to 3.05 Å [NaBr₆ octahedron, angles 75 to 109°]", "Ag": "6 Br at 2.70 to 2.88 Å [AgBr₆ octahedron]", "Mn": "6 Br at 2.58 to 2.67 Å [MnBr₆ octahedron]", "Br1, Br2, Br3, Br4, Br5 and Br6": "1 Mn at 2.58 to 2.67 Å, 1 Ag at 2.70 to 2.88 Å and 2 Na at 2.88 to 3.05 Å"}, "shortest_distances_of_other_pairs_Å": {"Na–Ag": 3.65, "Na–Mn": 3.7}, "lowest_mixture_of_other_formulas": [{"formula": "NaBr", "space_group": "Fm-3m", "share_of_atoms": 0.4, "formation_energy_eV_per_atom": -1.8, "structure_is_from": "the Materials Project"}, {"formula": "MnBr2", "space_group": "P-3m1", "share_of_atoms": 0.3, "formation_energy_eV_per_atom": -1.259, "structure_is_from": "the Materials Project"}, {"formula": "Ag3Br4", "space_group": "C2/m", "share_of_atoms": 0.233, "formation_energy_eV_per_atom": -0.397, "structure_is_by_analogy": true}, {"formula": "Br2", "share_of_atoms": 0.067}], "energy_above_that_mixture_meV_per_atom": 39}, "notes_on_the_results": {"notes": ["Through its 6 Br, Na1 shares a face with 1 Ag, edges with 3 Mn, and corners with 6 Na (Na–Br–Na 119 to 124°) and 3 Ag. Through its 6 Br, Na2 shares a face with 1 Mn, edges with 3 Ag, and corners with 6 Na (Na–Br–Na 119 to 124°) and 3 Mn. Through its 6 Br, Ag shares a face with 1 Na, edges with 3 Na, and corners with 3 Na and 6 Mn. Through its 6 Br, Mn shares a face with 1 Na, edges with 3 Na, and corners with 3 Na and 6 Ag.", "Occupations of the d shells' natural orbitals, out of 1 for each spin, with U = 1.7 eV on Mn: Mn, majority 1.00 × 3, 0.96, 0.93 and minority 0.14, 0.12, 0.03 × 3.", "The electrons with a U may settle in several states, and this is the lowest that a search found in this cell.", "It has no gap, as the valence and conduction bands overlap, by at least 0.67 eV.", "The crystal comes out as a metal with its U, which suits insulators: a U favours moments, and an order of charges or orbitals that would open a gap can be missed."]}, "run_times": {"relaxation_and_ground_state": ["The learned potential PET-OMat, first guess at the structure, which DFT may not use (10 atoms): 12 s on 4 vCPUs (AMD EPYC).", "r²SCAN+U+rVV10 single point, 34 runs (spin-polarised): from 12 s (10 atoms, 36 k-points) to 2.0 min (20 atoms, 196 k-points) on 16 vCPUs, summing to 20 min.", "r²SCAN+U+rVV10 single point, 2 runs (10 atoms, 3×3×3 k-mesh, spin-polarised, light settings): 19 to 24 s each on 4 vCPUs (Intel Xeon).", "r²SCAN+U+rVV10 search for the lowest filling of the orbitals, 3 runs (spin-polarised, light settings): from 30 s (10 atoms, 12 k-points) to 72 s (20 atoms, 6 k-points) on 4 vCPUs (Intel Xeon), summing to 2.4 min.", "r²SCAN+U+rVV10 relaxation, 7 runs (spin-polarised): from 29 s (10 atoms, 80 k-points, 7 steps) to 2.6 min (20 atoms, 72 k-points, 7 steps) on 16 vCPUs, summing to 12 min.", "r²SCAN+U+rVV10 single point with band energies, 4 runs (10 atoms, 392 k-points, spin-polarised): from 36 s (bands at 88 k-points) to 2.4 min (bands at 454 k-points) on 16 vCPUs, summing to 5.1 min.", "Together these used 10 vCPU-hours."]}}